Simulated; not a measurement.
{"defect": "a dangling bond on Si, backed by three Si", "passivant": "Sb in place of the Si", "place": "0.6 Å into the Si from interface 1, the upper (001) face of Si under HfO₂", "stack": "HfO₂ on Si(001)", "series": ["one dangling bond's passivants (at H111, a dangling bond on Si, backed by three Si) in a stack of HfO₂ on Si(001), by the passivant", "Sb in place of the Si on the dangling bonds in a stack of HfO₂ on Si(001)"], "model": "The clean cell has 237 atoms and is 10.9 × 10.9 Å in the plane. It repeats 17 Å of Si and 14 Å of amorphous HfO₂, with no vacuum. The cell is a periodic stack of 17 Å of Si(001), at its own r²SCAN lattice in the plane, and 14 Å of amorphous HfO₂, of about 10.0 g/cm³. The channel's two faces have 24 Si–O and 4 Si–H bonds, and 2 Si–Si between their own atoms. The film has just enough oxygen to close every shell. The learned potentials NEP89 and PET-MAD melted the film and cooled it over about 160 ps, with restraints that kept the faces' chosen bonds, the layers and a small dipole, and kept it from crystallising. It was chosen from several such quenches for a clean gap and a weak field in the channel, in r²SCAN. r²SCAN made and undid 24 defects in it, to let it settle, and relaxed its atoms and its period. A real interface has many local structures, and this is only one model.", "method": "Plane-wave PAW DFT in our DFT code, with waves that fade out about a cutoff of 510 eV and end at 561, the one k-point (¼, ¼, ¼) and 0.01 eV of Gaussian smearing. The meta-GGA r²SCAN and the screened hybrid HSE06 each relaxed all the atoms, at a fixed lattice. The learned potential PET-MAD, which knows no charge, relaxed 12 starts of the bare defect and 15 with the passivant, and proposed their forms. Rough neutral single points, and then the relaxed states' orbitals, suggested which charges could be stable with the Fermi level between about -1.6 and 2.7 eV on HSE06's scale below. No charge past ±4 was tried, nor past ±2 in a cell that differs from the clean one only by an O atom or an added H. r²SCAN relaxed the likeliest forms, and any that were built by rule, with the charge +1, 0 or −1 when bare and +2, +1, 0, −1 or −2 with the passivant. HSE06 relaxed the lowest of them, and further starts. Each charge's lowest state was then solved again with a free spin and a search for lower electronic states. A charge counts only if it stays at the defect, and its periodic images are removed by this study's own solution of Komsa and Pasquarello's model for layered dielectrics. The single points are only of the charges that HSE06 holds. So small a cell can't show a shallow level. A layer's band edges are calculated apart, in the same functional on a k-mesh, and lined up by the potential at its inner atoms. They are the bulk material's, and lack a thin layer's confinement, though a monolayer's are those of the lone sheet. A crystal's have r²SCAN's shift from spin–orbit coupling, which nothing else has, and a glass's lie in the tails of its bands. No energy has vibrations or temperature.", "known_errors": "Against 10 measured activation energies of H₂'s reaction with dangling bonds and of the H's loss, with zero-point terms, HSE06 was 0.35 eV off on average (16% of their size). That missed our marks, but beat predicting no change between like cases. The others' mean misses were: HISS 0.36 eV (17%), r²SCAN 0.39 eV (18%). At the Si and Ge of a channel, its barriers counted from H₂ in the gas were on average 0.33 eV too low (21%), and its energies to free an H atom 0.48 eV too high (18%). Some of the measured barriers count from H₂ dissolved in the oxide, which could move that first error by 0.1 eV (6%) either way. Those are all in Si, SiGe, SiC or SiO₂, and no other material's, passivant's or step's energy was checked. r²SCAN's anharmonic X–H stretches were on average 2.6% from 12 measured ones, some of them on free surfaces. That failed our check, as it did no better between like cases than predicting no change. Against 10 measured levels of dangling bonds at Si and SiC under SiO₂, HSE06 was 0.58 eV off on average (28% of the gap). That failed our check, as it did no better between like cases than predicting no change. On Si its +1/0 levels were on average 0.31 eV too low (28%), and its 0/−1 levels 0.13 eV too high (12%). On SiC those of a C adatom over a second-layer C, which may not be the measured centre, were 2.01 eV too high (62%). Against 46 measured levels of main-group defects in bulk crystals, placed in the middle of such stacks' channels, HSE06 gave a value for 43, and was 0.13 eV off on average (7% of the gap). That missed our marks, but beat predicting no change between like cases. Against 24 measured levels of transition metals placed likewise, HSE06 was 0.18 eV off on average (13% of the gap). That passed our check. Against 9 measured levels in insulators, which are less surely assigned, HSE06 gave a value for 7, and was 0.54 eV off on average (8% of the insulator's calculated gap), mostly too low. That missed our marks, but beat predicting no change between like cases. Against 36 measured valence offsets at insulators, HSE06 was 0.73 eV off on average (36% of their size), mostly too low. That missed our marks, but beat predicting no change between like cases. HSE06's isotropic hyperfine couplings were a median of 22% from 9 measured ones. That missed our marks, but beat predicting no change between like cases. This stack's HSE06 barrier for holes from Si into amorphous HfO₂, as a mean over its interfaces, is 0.20 eV (8%) under the median of 6 laboratories' measurements, which span 0.6 eV. This stack's HSE06 barrier for electrons from the valence edge of Si into amorphous HfO₂, as a mean over its interfaces, is 0.07 eV (2%) under one laboratory's measurement. A 4×4 k-mesh moved r²SCAN's formation energies of seven defects by up to 0.03 eV (about 1%) in a stack on Si that is 12 Å wide, and a Si vacancy's by 0.18 eV (about 5%) in one of 11 Å. The search for forms had one round unless the method says two, and it can miss a lower one, above all in a glass. After one round, a harder search put some charge over 0.1 eV lower in r²SCAN in 18 of 70 random defects, by 0.55 eV on average (19% of those formation energies) and up to 1.3. After two, a third round did so in 8 of 50 others, by 0.47 eV on average (23% of those formation energies) and up to 1.0. A state with fewer than two unpaired electrons had our DFT code's light search for lower electronic states, and its standard one lowered none of 180 such states. In 139 defects, VASP's r²SCAN levels on the same structures differed by 0.02 eV on average (0.8% of the first layer's HSE06 gap). In 73 cases drawn at random, a wider search from another seed found a passivated form over 0.1 eV lower in r²SCAN for 21, by up to 3.44 eV (74% of its binding energy). In 69 cases, VASP's r²SCAN binding energy on the same structures differed by 0.03 eV on average (0.5%).", "notes": ["Bare: In r²SCAN charge +1 lies 0.39 eV lower, by its relaxation alone, once the defect has moved to a site nearby, which isn't counted here.", "With the passivant: Other charges were tried only in r²SCAN, which gave none that HSE06 took up. This cell can't show a shallow level."], "conventions": "Edges, levels and orbitals count from each functional's own valence edge of Si, where that layer comes nearest to the bare defect. A built-in field makes that edge vary with depth, which moves any energy that changes the charge. A binding energy is what it takes to remove the passivant, and a reaction energy is negative where passivation gives energy off. A solid element has its r²SCAN structure, a dense k-mesh, and no spin unless it's Cr, Mn, Fe, Co or Ni. An energy at an edge or at mid-gap has the Fermi level there in Si, and each defect in its lowest held charge. Atoms keep their numbers in the clean stack, added ones follow those, and z runs across the layers. Each near atom is at its periodic image nearest the defect, so a bond may cross the cell's edge. An IAO charge is an atom's charge in our DFT code's intrinsic atomic orbitals.", "band_edges_eV": {"HSE06": {"Si": {"valence": 0.0, "conduction": 1.13}, "amorphous HfO₂": {"valence": -2.18, "conduction": 3.38}}, "HISS": {"Si": {"valence": 0.0, "conduction": 1.41}, "amorphous HfO₂": {"valence": -2.5, "conduction": 3.86}}, "TASK": {"Si": {"valence": 0.0, "conduction": 1.0}, "amorphous HfO₂": {"valence": -1.91, "conduction": 3.41}}, "r²SCAN": {"Si": {"valence": 0.0, "conduction": 0.76}, "amorphous HfO₂": {"valence": -1.67, "conduction": 2.78}}, "G₀W₀ from HSE06, in the bulk crystal, on HSE06's scale, with no like correction to the defect's levels": {"known_error": "G₀W₀'s edges aren't shown to be better than the hybrids'. It has no vertex terms or vibrations, its gap of Si is 1.41 eV, or 26% over the 1.12 measured at room temperature, and a start from r²SCAN made seven crystals' gaps 6 to 15% narrower.", "Si": {"valence": -0.55, "conduction": 0.86}}}, "reaction_energy_at_mid-gap_eV": {"exchanging atoms with rhombohedral Sb and Si": {"HSE06": -0.99, "HISS": -1.08, "r²SCAN": -0.97}}, "effect on the gap of Si": {"bare, it has a deep level in the gap; with the passivant, it is neutral across the gap": ["HSE06", "HISS", "r²SCAN"]}, "lowest_held_charges_as_the_Fermi_level_rises_through_that_gap": {"bare": {"HSE06": ["+1", "0", "−1"], "HISS": ["+1", "0", "−1"], "TASK": ["0", "−1"], "r²SCAN": ["0", "−1"]}, "passivated": {"HSE06": ["0"], "HISS": ["0"], "r²SCAN": ["0"]}}, "charge_transition_levels_eV": {"bare": {"+1/0": {"HSE06": 0.05, "HISS": 0.17, "TASK": -0.21, "r²SCAN": -0.2}, "0/−1": {"HSE06": 0.85, "HISS": 1.19, "TASK": 0.73, "r²SCAN": 0.62}}, "passivated": "No deep level was found."}, "agreement_of_the_functionals": {"all_give_the_reaction_with_the_elements_one_sign": true, "all_give_one_effect_on_the_gap": true}, "bare_at_mid-gap_in_HSE06": [{"charge": "0", "net_spin_moment_mu_B": 1, "atoms": [{"atom": "Si100", "bonds_angstrom": {"Si91": 2.335, "Si92": 2.346, "Si99": 2.398}, "bond_angles_degrees": [109.0, 109.1, 112.7], "iao_charge": -0.06, "iao_charge_in_the_clean_stack": 0.05}], "largest_move_of_a_host_atom_angstrom": {"within 5 Å": 0.07, "beyond": 0.04}, "hirshfeld_spins": {"Si100": 0.55}, "hyperfine_couplings_MHz": [{"atom": "Si100", "isotope": "Si-29", "isotropic": -261.6, "principal_values": [-398.8, -193.5, -192.5]}, {"atom": "Si83", "isotope": "Si-29", "isotropic": -50.0, "principal_values": [-55.9, -47.8, -46.2]}, {"atom": "Si84", "isotope": "Si-29", "isotropic": -47.3, "principal_values": [-51.9, -46.0, -44.1]}, {"atom": "Si99", "isotope": "Si-29", "isotropic": -8.1, "principal_values": [-16.4, -4.9, -3.0]}], "localised_orbitals": [{"eV": -0.22, "spin": "up", "filling": 1.0, "share_on_the_near_atoms": 0.42, "largest_shares": {"Si100": 0.2, "Si83": 0.03}}, {"eV": 1.2, "spin": "down", "filling": 0.0, "share_on_the_near_atoms": 0.69, "largest_shares": {"Si100": 0.35, "Si99": 0.05}}], "included_correction_for_periodic_images_eV": 0.0}], "passivated_in_HSE06": [{"charge": "0", "net_spin_moment_mu_B": 0, "atoms": [{"atom": "Sb238", "bonds_angstrom": {"Si91": 2.565, "Si92": 2.601, "Si99": 2.638}, "bond_angles_degrees": [96.8, 98.4, 100.3], "iao_charge": 0.02}], "new_bonds_angstrom": {"Si91–Sb238": 2.57, "Si92–Sb238": 2.6, "Si99–Sb238": 2.64}, "largest_move_of_a_host_atom_angstrom": {"within 5 Å": 0.13, "beyond": 0.03}, "included_correction_for_periodic_images_eV": 0.0, "near_atoms_angstrom": {"Sb238": [0.0, 0.0, 0.0], "Si91": [-0.97, 1.69, -1.66], "Si92": [1.88, -1.05, -1.45], "Si99": [-1.77, -1.93, -0.34], "O192": [1.86, 0.13, 2.54], "O110": [-2.17, -2.44, 1.13], "O164": [-0.39, 2.55, 2.5], "O112": [2.95, 2.15, 0.91], "Si84": [0.59, -2.34, -2.97], "Hf224": [1.62, 2.24, 2.65], "Si83": [-2.26, 0.39, -3.11], "Si97": [-2.64, 2.87, -0.51], "Si96": [-3.48, -0.98, -1.65], "Si103": [3.09, -2.55, 0.04], "Si89": [-0.74, -3.66, -1.55], "O106": [-3.77, 1.74, 0.14], "O105": [1.97, -3.73, 0.49]}}], "charges_tried_and_not_held_with_the_passivant": {"r²SCAN": {"+2": "a hole lay in the stack's own filled states, wholly or in part", "+1": "a hole lay in the stack's own filled states, wholly or in part", "−1": "an electron lay in the stack's own empty states, wholly or in part", "−2": "an electron lay in the stack's own empty states, wholly or in part"}}, "run_times": ["r²SCAN relaxation in our DFT code, 11 runs (236 to 237 atoms): 114 to 410 s each on 16 vCPUs (AMD EPYC).", "search of the defect's forms with the learned potential PET-MAD, 2 runs (236 atoms): 147 to 246 s each on 16 vCPUs (AMD EPYC).", "r²SCAN single point with a search for lower states in our DFT code, 4 runs (236 to 237 atoms): 243 to 712 s each on 16 vCPUs (AMD EPYC).", "r²SCAN rough single points on the proposed forms in our DFT code, 3 runs (236 atoms): 102 to 320 s each on 16 vCPUs (AMD EPYC, Intel Xeon).", "HSE06 relaxation in our DFT code (237 atoms): 712 s on 16 vCPUs (AMD EPYC).", "HSE06 single point with a search for lower states in our DFT code (237 atoms): 1,194 s on 32 vCPUs (AMD EPYC).", "HSE06 relaxation in our DFT code, 3 runs (236 atoms): 21 to 43 s each on one H200.", "HSE06 single point with a search for lower states in our DFT code, 3 runs (236 atoms): 56 to 67 s each on one H200.", "HISS single point with a search for lower states in our DFT code, 3 runs (236 atoms): 71 to 94 s each on one H200.", "HISS single point with a search for lower states in our DFT code (237 atoms): 1,365 s on 32 vCPUs (AMD EPYC).", "TASK single point with a search for lower states in our DFT code, 4 runs (236 to 237 atoms): 240 to 471 s each on 16 vCPUs (AMD EPYC).", "r²SCAN relaxation in our DFT code, 9 runs (236 atoms): 13 to 29 s each on one H100.", "r²SCAN single point with a search for lower states in our DFT code (236 atoms): 17 s on one H100.", "HSE06 relaxation in our DFT code (236 atoms): 24 s on one H100.", "HSE06 single point with a search for lower states in our DFT code (236 atoms): 60 s on one H100.", "HISS single point with a search for lower states in our DFT code (236 atoms): 93 s on one H100."]}